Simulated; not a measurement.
{"material": "amorphous SiO₂/largely crystalline HfO₂ with an oxide layer of 75% Lu and 25% Zr", "family": "dipole layers between amorphous silica and largely crystalline hafnia", "design": {"dopant": "Lu", "codopant": "Zr", "share": 25}, "added_cations_1e14_per_cm2": {"Lu": 5.44, "Zr": 1.81}, "method": "Learned potentials made this structure. NEP89 quenched the two films, and PET-MAD relaxed them, and then, with every mass set to 25 u, melted the middle of the stack at 5000 K, held it at 3200 K for 4.5 ps, cooled it to 1400 K in 9 ps and then to 100 K, and relaxed it. r²SCAN at 500 eV (PAW, Γ point, dipole correction) then relaxed it for up to 12 steps, towards 0.12 eV/Å. Atoms tagged 0 stayed where the potentials put them, and those tagged 2 moved as one body. The undoped stacks' and crystalline oxides' values were calculated beforehand in the DFT code, with the same PAW files. A threshold shift is the vacuum step of a blank, which is the same stack with a layer of HfO₂, less this stack's.", "check_against_measurements": "This method missed its check: for six elements, differences between mean shifts were 0.32 V off, where 0.25 was allowed and predicting no change gives 0.44. That supports a large change's direction, and not its size. The other quantities are unchecked. No measured shift was compared for Lu. No measured shift was compared for Zr.", "limits": "There is no silicon channel, gate metal or fixed charge, and the layer was put at the interface by hand. The potentials have no explicit long-range electrostatics. PET-MAD's energies favour large dipoles more than r²SCAN's do, so it probably exaggerates differences between layers. The slab's free faces can set its gap. The melt's height is fixed by an assumed volume for each oxide, which the added thickness mostly repeats.", "note": "This is one small glass. Its step scatters from glass to glass by 0.6 to 1.2 V, depending on the layer, so only the mean of many is a prediction. A state's shares are as the DFT code divides it among the atoms, and another division would give other shares.", "zero_of_the_shifts": "The blank only adds HfO₂ to HfO₂, which should shift nothing, yet its vacuum step lies 0.26 ± 0.05 V from that of the stack with no layer, for an unknown cause. So the zero of these shifts is unsure by about that much, and those from the blank were mostly more negative than the measured ones. This layer's mean shift is negative from the blank and positive from the stack with no layer, so the calculation doesn't show which way it moves a threshold.", "threshold_shift_of_all_cells_V": {"mean": -0.255, "standard_error": 0.071, "cells": 127, "mean_from_the_stack_with_no_layer": 0.009}, "r2SCAN": {"vacuum_step_hafnia_less_silica_eV": -1.657, "slab_gap_eV": 3.819, "highest_filled_state_shares": {"O": 0.94, "Si": 0.03, "Hf": 0.0, "Lu": 0.03, "Zr": 0.0}, "lowest_empty_state_shares": {"O": 0.39, "Si": 0.02, "Hf": 0.21, "Lu": 0.07, "Zr": 0.31}, "threshold_shift_V": 0.113, "largest_force_left_eV_per_angstrom": 0.091, "dopants": {"Lu": {"effective_coordination_number": 5.25, "oxygen_bond_angstrom": 2.221, "share_of_its_oxygens_on_Si": 0.5, "share_of_its_oxygens_on_Hf": 0.57}, "Zr": {"effective_coordination_number": 4.43, "oxygen_bond_angstrom": 2.03, "share_of_its_oxygens_on_Si": 0.12, "share_of_its_oxygens_on_Hf": 0.75}}, "Si_O_Si_bridges": 39, "oxygens_on_one_Si": 18, "O_O_bonds": 0}, "structure_from_the_learned_potentials": {"cell_angstrom": [10.5, 10.5, 29.0], "elements": "O Si Si Si O O O Si O O O O O O O Si O O Si Si O O Si O O Si O O Si O Si O Si O Si O O O Si O O O O O Si Si O O O Si O O O O Si O O Si O O O O O Si O Si O Si Si Si O O O O O Hf O Hf O O Hf Hf Hf Hf Hf O O O Hf O O O O Hf O Hf O O O O O O O O O O O O O Hf O Hf Hf O Hf Hf O O O O Hf Hf O O O Hf O O Hf O Hf Hf Hf O O O Hf O O O O Hf O O O Lu Lu O O O Lu O O Zr Lu O O O Lu O Lu Zr O O O", "tags": "111010100110101011000100100011101000011111101111011010101000010100111010111121111111212121222221221212221222122122211111211122211122221122122121111111111111111111111", "positions_angstrom": [[9.201, 7.422, 10.703], [9.669, 8.656, 11.609], [3.288, 5.942, 13.177], [6.634, 8.382, 7.387], [1.344, 9.25, 16.255], [3.826, 2.789, 8.702], [9.497, 8.417, 13.184], [9.465, 2.589, 8.155], [0.504, 2.255, 7.691], [3.598, 10.474, 16.994], [3.211, 5.479, 9.379], [0.215, 10.23, 7.648], [7.677, 1.627, 11.877], [9.564, 5.928, 5.967], [9.737, 4.923, 10.101], [0.152, 10.073, 6.013], [2.363, 4.609, 13.152], [6.483, 2.267, 9.559], [8.408, 1.641, 5.718], [4.251, 2.934, 7.162], [5.741, 6.997, 7.389], [0.446, 2.822, 12.744], [5.97, 5.375, 7.31], [7.142, 5.053, 6.246], [4.779, 5.458, 13.787], [5.689, 0.572, 5.98], [8.088, 7.968, 6.844], [10.138, 7.206, 8.278], [2.019, 3.16, 12.45], [3.447, 6.576, 11.714], [6.291, 3.771, 10.014], [8.391, 1.663, 7.353], [3.478, 3.916, 9.877], [6.766, 9.087, 8.829], [2.854, 0.858, 6.026], [1.548, 0.157, 5.354], [4.211, 0.313, 5.31], [1.519, 0.452, 9.816], [2.677, 6.77, 10.277], [2.951, 1.961, 13.009], [4.833, 3.99, 10.774], [8.683, 9.946, 11.283], [2.27, 3.386, 10.838], [4.683, 4.481, 6.863], [10.121, 6.433, 9.772], [8.076, 0.284, 12.642], [3.432, 4.603, 15.902], [9.297, 2.021, 9.646], [3.076, 2.492, 6.101], [2.879, 0.343, 13.294], [7.279, 4.318, 11.192], [6.43, 4.784, 8.746], [2.81, 8.372, 9.892], [9.149, 4.119, 7.758], [4.818, 5.21, 15.465], [2.651, 0.53, 7.636], [2.924, 7.083, 14.242], [9.586, 7.378, 6.744], [9.504, 0.503, 5.319], [8.792, 3.213, 5.319], [6.974, 1.133, 5.129], [1.115, 6.536, 10.404], [6.045, 9.573, 6.474], [2.054, 9.639, 10.662], [5.433, 1.809, 7.017], [8.686, 4.574, 6.264], [6.144, 4.186, 15.425], [4.682, 0.325, 15.869], [6.413, 2.757, 16.231], [1.196, 0.878, 8.27], [6.957, 9.847, 13.304], [10.424, 8.464, 5.847], [10.174, 7.947, 18.26], [1.42, 2.438, 20.29], [8.375, 10.267, 18.745], [10.406, 9.445, 14.734], [10.193, 1.313, 22.055], [10.333, 3.583, 19.656], [4.492, 4.864, 19.052], [8.446, 8.02, 20.22], [3.183, 3.383, 19.651], [8.402, 6.794, 18.4], [10.178, 9.309, 19.708], [6.614, 9.274, 19.734], [6.693, 5.092, 23.444], [1.721, 4.837, 19.642], [4.944, 9.044, 23.808], [8.421, 2.89, 20.108], [4.944, 7.676, 22.338], [7.545, 6.47, 13.94], [3.188, 3.842, 21.858], [6.692, 6.56, 22.049], [10.196, 3.842, 21.861], [10.192, 5.091, 23.447], [3.19, 1.313, 22.053], [8.122, 0.184, 16.761], [4.94, 3.795, 23.809], [1.445, 9.041, 23.81], [5.0, 7.816, 20.137], [10.192, 6.561, 22.054], [4.975, 2.593, 20.252], [1.445, 3.794, 23.821], [1.442, 0.984, 23.871], [8.442, 0.987, 23.869], [3.087, 7.525, 18.137], [8.439, 6.239, 23.868], [6.7, 3.84, 21.861], [4.944, 0.985, 23.863], [6.552, 2.918, 17.812], [4.943, 2.426, 22.337], [6.7, 9.089, 21.855], [1.635, 3.85, 16.584], [1.442, 7.676, 22.335], [1.441, 6.237, 23.868], [8.443, 7.678, 22.336], [1.136, 6.53, 18.902], [9.292, 0.619, 13.7], [8.716, 3.941, 13.629], [7.818, 2.049, 15.756], [1.339, 5.906, 17.005], [10.193, 10.338, 23.441], [9.972, 2.42, 14.661], [1.25, 10.346, 19.061], [6.14, 10.062, 16.11], [3.194, 6.562, 22.054], [6.695, 10.341, 23.44], [10.195, 9.09, 21.854], [6.686, 8.008, 18.139], [6.569, 3.689, 19.643], [5.094, 10.375, 19.489], [1.442, 2.428, 22.344], [8.445, 2.43, 22.342], [3.192, 10.337, 23.44], [8.448, 3.796, 23.819], [6.903, 5.584, 19.06], [8.547, 9.037, 15.76], [3.192, 5.09, 23.445], [6.696, 1.312, 22.05], [2.772, 2.664, 17.846], [4.944, 6.238, 23.871], [8.446, 9.044, 23.811], [5.057, 6.648, 18.444], [3.192, 9.089, 21.853], [1.358, 8.002, 20.254], [1.378, 2.251, 15.398], [3.246, 9.357, 19.568], [6.833, 8.388, 14.727], [1.45, 10.353, 13.841], [9.804, 5.516, 19.194], [3.077, 10.132, 11.831], [1.594, 0.807, 17.145], [5.117, 1.897, 15.806], [8.492, 6.18, 16.533], [2.135, 7.491, 16.027], [7.537, 0.509, 9.614], [9.989, 0.656, 16.147], [0.322, 7.326, 15.005], [0.188, 2.995, 17.828], [9.216, 3.337, 11.363], [4.062, 10.443, 14.373], [6.812, 4.684, 13.181], [9.365, 5.92, 14.844], [0.698, 9.069, 11.316], [10.425, 4.291, 15.41], [5.166, 6.563, 16.287]]}, "structure_after_r2SCAN": {"cell_angstrom": [10.5, 10.5, 29.0], "elements": "O Si Si Si O O O Si O O O O O O O Si O O Si Si O O Si O O Si O O Si O Si O Si O Si O O O Si O O O O O Si Si O O O Si O O O O Si O O Si O O O O O Si O Si O Si Si Si O O O O O Hf O Hf O O Hf Hf Hf Hf Hf O O O Hf O O O O Hf O Hf O O O O O O O O O O O O O Hf O Hf Hf O Hf Hf O O O O Hf Hf O O O Hf O O Hf O Hf Hf Hf O O O Hf O O O O Hf O O O Lu Lu O O O Lu O O Zr Lu O O O Lu O Lu Zr O O O", "tags": "111010100110101011000100100011101000011111101111011010101000010100111010111121111111212121222221221212221222122122211111211122211122221122122121111111111111111111111", "positions_angstrom": [[9.251, 7.408, 10.732], [9.714, 8.646, 11.635], [3.294, 6.096, 13.07], [6.634, 8.382, 7.387], [1.46, 9.597, 16.131], [3.826, 2.789, 8.702], [9.616, 8.365, 13.224], [9.465, 2.589, 8.155], [0.504, 2.255, 7.691], [3.642, 10.805, 17.025], [3.254, 5.538, 9.282], [0.215, 10.23, 7.648], [7.584, 1.558, 11.802], [9.564, 5.928, 5.967], [9.766, 4.927, 10.1], [0.152, 10.073, 6.013], [2.39, 4.744, 13.088], [6.454, 2.265, 9.517], [8.408, 1.641, 5.718], [4.251, 2.934, 7.162], [5.741, 6.997, 7.389], [0.464, 2.961, 12.678], [5.97, 5.375, 7.31], [7.142, 5.053, 6.246], [4.796, 5.658, 13.673], [5.689, 0.572, 5.98], [8.088, 7.968, 6.844], [10.138, 7.206, 8.278], [2.032, 3.301, 12.373], [3.497, 6.663, 11.594], [6.266, 3.76, 9.987], [8.391, 1.663, 7.353], [3.481, 3.98, 9.816], [6.766, 9.087, 8.829], [2.854, 0.858, 6.026], [1.548, 0.157, 5.354], [4.211, 0.313, 5.31], [1.507, 0.493, 9.824], [2.709, 6.832, 10.17], [2.987, 2.105, 12.897], [4.818, 4.021, 10.743], [8.698, 9.908, 11.351], [2.242, 3.514, 10.764], [4.683, 4.481, 6.863], [10.151, 6.435, 9.761], [8.035, 0.29, 12.66], [3.496, 4.94, 15.843], [9.291, 2.007, 9.64], [3.076, 2.492, 6.101], [2.866, 0.501, 13.221], [7.281, 4.3, 11.132], [6.43, 4.784, 8.746], [2.809, 8.443, 9.816], [9.149, 4.119, 7.758], [4.871, 5.494, 15.337], [2.651, 0.53, 7.636], [2.887, 7.25, 14.1], [9.586, 7.378, 6.744], [9.504, 0.503, 5.319], [8.792, 3.213, 5.319], [6.974, 1.133, 5.129], [1.158, 6.549, 10.351], [6.045, 9.573, 6.474], [2.071, 9.68, 10.648], [5.433, 1.809, 7.017], [8.686, 4.574, 6.264], [6.175, 4.46, 15.352], [4.684, 0.587, 15.827], [6.4, 3.01, 16.121], [1.196, 0.878, 8.27], [6.982, 9.837, 13.393], [10.424, 8.464, 5.847], [10.214, 8.274, 18.092], [1.442, 2.774, 20.121], [8.404, 10.592, 18.646], [10.436, 9.68, 14.717], [10.224, 1.66, 21.885], [10.354, 3.919, 19.492], [4.524, 5.209, 18.9], [8.475, 8.32, 20.045], [3.198, 3.744, 19.49], [8.446, 7.129, 18.186], [10.214, 9.631, 19.55], [6.663, 9.592, 19.576], [6.724, 5.439, 23.274], [1.721, 5.186, 19.576], [4.975, 9.391, 23.638], [8.446, 3.236, 19.949], [4.975, 8.023, 22.168], [7.565, 6.661, 13.774], [3.219, 4.189, 21.688], [6.723, 6.907, 21.879], [10.227, 4.188, 21.691], [10.223, 5.438, 23.277], [3.221, 1.659, 21.883], [8.136, 0.489, 16.662], [4.97, 4.142, 23.638], [1.476, 9.388, 23.64], [5.052, 8.13, 19.96], [10.222, 6.907, 21.884], [4.987, 2.949, 20.094], [1.475, 4.141, 23.65], [1.472, 1.33, 23.7], [8.473, 1.334, 23.699], [3.167, 7.854, 17.95], [8.47, 6.586, 23.697], [6.73, 4.186, 21.691], [4.974, 1.332, 23.692], [6.54, 3.16, 17.702], [4.974, 2.773, 22.167], [6.731, 9.436, 21.685], [1.65, 4.181, 16.399], [1.473, 8.022, 22.165], [1.472, 6.584, 23.698], [8.474, 8.025, 22.166], [1.149, 6.842, 18.763], [9.259, 0.758, 13.664], [8.688, 4.025, 13.498], [7.802, 2.313, 15.642], [1.424, 6.199, 16.907], [10.223, 10.685, 23.271], [9.962, 2.676, 14.557], [1.26, 10.692, 18.924], [6.14, 10.348, 16.083], [3.225, 6.908, 21.883], [6.726, 10.688, 23.27], [10.226, 9.437, 21.684], [6.725, 8.335, 17.937], [6.589, 4.022, 19.484], [5.156, 10.705, 19.395], [1.473, 2.775, 22.174], [8.475, 2.777, 22.172], [3.222, 10.684, 23.27], [8.478, 4.142, 23.649], [6.947, 5.896, 18.827], [8.596, 9.316, 15.758], [3.222, 5.437, 23.275], [6.727, 1.659, 21.88], [2.776, 3.023, 17.691], [4.975, 6.584, 23.7], [8.477, 9.391, 23.641], [5.105, 6.977, 18.291], [3.223, 9.436, 21.683], [1.402, 8.339, 20.079], [1.391, 2.554, 15.265], [3.294, 9.718, 19.323], [6.861, 8.428, 14.926], [1.391, 10.594, 13.699], [9.822, 5.842, 18.986], [3.102, 10.192, 11.811], [1.6, 1.159, 17.026], [5.102, 2.163, 15.669], [8.464, 6.621, 16.266], [2.226, 7.798, 15.912], [7.51, 0.508, 9.665], [10.015, 0.957, 16.08], [0.393, 7.626, 15.077], [0.202, 3.347, 17.655], [9.198, 3.338, 11.327], [3.983, 10.637, 14.388], [6.82, 4.87, 13.069], [9.43, 6.286, 14.609], [0.731, 9.074, 11.312], [10.438, 4.624, 15.204], [5.258, 6.896, 16.071]]}, "run_times": ["melt and quench of 2 cells with the learned potential PET-MAD, 64 runs (165 atoms): 2,137 to 4,841 s each on 4 vCPUs (AMD EPYC, Intel Xeon).", "r²SCAN relaxation, 127 runs (165 atoms): 140 to 736 s each on 16 vCPUs (AMD EPYC, Intel Xeon).", "HSE06 single point, 4 runs (165 atoms): 404 to 910 s each on 16 vCPUs (AMD EPYC, Intel Xeon)."]}